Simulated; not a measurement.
{"formula": "RhIr2Al4", "space_group": "R-3m", "property": "relaxed structure and formation energy", "method": {"name": "r²SCAN", "program": "our DFT code", "known_error": "On alloys and other crystals with few anions or none in our tests, it missed measured formation enthalpies by 0.05 eV per atom and volumes by 1.5% on average. Its competing phases and elements may have used any of our builds. Put on one zero, their energies agreed within 0.13 meV per atom in nine of ten, but about one magnetic run in fifty ended in another state."}, "notes": ["A learned potential took the relaxation's first steps, and DFT finished it. No distortion of lower symmetry was looked for, except any that an order of spins or orbitals brings, so the crystal may be unstable against one.", "The values with spin–orbit coupling rest on a further run, with no atom moved. All the others leave it out. In our tests on six compounds, our DFT code and VASP differed by 0.01 eV per atom on average in the coupling's effect on the formation energy.", "The hull is built from a list of measured and predicted phases of these elements, in the same method. Most of those were relaxed by a learned potential and then loosely by DFT, which in a few left the potential's cell as it was.", "In our tests the cohesive energies of 22 transition metals missed by 0.4 eV per atom on average, and a compound carries its elements' errors in proportion.", "The states at the Fermi level are averaged over about 0.1 eV.", "A label such as Al1 counts that element's sites, in the structure's order.", "The formation energy is relative to fcc Rh, fcc Ir and fcc Al.", "Our list of phases has no other structure of this formula, so none was compared."], "values": {"formation_energy_eV_per_atom": -0.973, "energy_above_hull_meV_per_atom": 37, "cohesive_energy_eV_per_atom": 5.84, "band_gap_eV": 0.0, "states_at_fermi_level_per_eV_per_atom": 0.44, "unenhanced_sommerfeld_coefficient_mJ_per_K2_per_mol_of_atoms": 1.03, "density_g_per_cm3": 9.57, "volume_Å3_per_atom": 14.75, "magnetic_order": "none", "formation_energy_with_spin_orbit_eV_per_atom": -0.959, "band_gap_with_spin_orbit_eV": 0.0, "states_at_fermi_level_with_spin_orbit_per_eV_per_atom": 0.42, "dimensions_of_bonding": 3, "is_polar": false, "nearest_neighbours_Å": {"Ir–Al": 2.5, "Rh–Al": 2.62}, "neighbours": {"Rh": "8 Al (2 at 2.62 and 6 at 2.63 Å) and 6 Ir at 2.92 Å", "Ir": "8 Al at 2.50 to 2.64 Å and 3 Rh at 2.92 Å", "Al1": "4 Ir (1 at 2.50 and 3 at 2.62 Å), 1 Rh at 2.62 Å and 6 Al (3 at 2.86 and 3 at 2.92 Å)", "Al2": "4 Ir (3 at 2.51 and 1 at 2.64 Å), 3 Rh at 2.63 Å and 3 Al at 2.92 Å"}, "lowest_mixture_of_other_formulas": [{"formula": "RhIrAl2", "space_group": "Fm-3m", "share_of_atoms": 0.571, "formation_energy_eV_per_atom": -1.107, "structure_is_from": "the Materials Project"}, {"formula": "IrAl2", "space_group": "Cmcm", "share_of_atoms": 0.429, "formation_energy_eV_per_atom": -0.881, "structure_is_by_analogy": true}], "energy_above_that_mixture_meV_per_atom": 37}, "structure": {"cell": {"a": 4.204, "c": 20.24}, "sites": [["Rh", "3a", 0, 0, 0], ["Ir", "6c", 0, 0, 0.2528], ["Al", "6c", 0, 0, 0.1295], ["Al", "6c", 0, 0, 0.383]], "relaxed_in": "r²SCAN", "before_relaxation": {"source": "a calculated one from the Alexandria database", "space_group": "R-3m", "cell": {"a": 4.24, "c": 20.367}, "sites": [["Rh", "3a", 0, 0, 0], ["Ir", "6c", 0, 0, 0.2528], ["Al", "6c", 0, 0, 0.1295], ["Al", "6c", 0, 0, 0.3836]]}}, "notes_on_the_results": {"notes": ["No lower state came from starting with parallel or opposed spins."]}, "run_times": {"relaxation_and_ground_state": ["The learned potential PET-MAD, first guess at the structure, which DFT may not use (7 atoms): 11 s on 4 vCPUs (AMD EPYC).", "Our DFT code, r²SCAN single point, 8 runs: from 3 s (7 atoms, 338 k-points, light settings) to 14 s (14 atoms, 169 k-points, spin-polarised, light settings) on 4 vCPUs (AMD EPYC), summing to 59 s.", "Our DFT code, r²SCAN single point, 2 runs (14 atoms, 196 k-points, spin-polarised, light settings): 11 to 17 s each on 16 vCPUs (AMD EPYC).", "Our DFT code, r²SCAN relaxation (7 atoms, 392 k-points, 5 steps): 11 s on 4 vCPUs (AMD EPYC).", "Our DFT code, r²SCAN single point with band energies (7 atoms, 500 k-points, bands at 213 k-points): 7 s on 4 vCPUs (AMD EPYC).", "Our DFT code, r²SCAN single point with density of states (7 atoms, 196 k-points, 1,568-point k-mesh for the density of states): 6 s on 4 vCPUs (AMD EPYC).", "Our DFT code, r²SCAN+SOC single point with density of states (7 atoms, 196 k-points, 1,568-point k-mesh for the density of states): 10 s on 16 vCPUs (AMD EPYC).", "Together these used 16 vCPU-minutes."]}}